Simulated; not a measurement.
{"material": "amorphous SiO₂/largely crystalline HfO₂ with an oxide layer of 50% B and 50% Bi", "family": "dipole layers between amorphous silica and largely crystalline hafnia", "design": {"dopant": "Bi", "codopant": "B", "share": 50}, "added_cations_1e14_per_cm2": {"B": 3.63, "Bi": 3.63}, "method": "Learned potentials made this structure. NEP89 quenched the two films, and PET-MAD relaxed them, and then, with every mass set to 25 u, melted the middle of the stack at 5000 K, held it at 3200 K for 4.5 ps, cooled it to 1400 K in 9 ps and then to 100 K, and relaxed it. r²SCAN at 500 eV (PAW, Γ point, dipole correction) then relaxed it for up to 12 steps, towards 0.12 eV/Å. Atoms tagged 0 stayed where the potentials put them, and those tagged 2 moved as one body. The undoped stacks' and crystalline oxides' values were calculated beforehand in the DFT code, with the same PAW files. A threshold shift is the vacuum step of a blank, which is the same stack with a layer of HfO₂, less this stack's.", "check_against_measurements": "This method missed its check: for six elements, differences between mean shifts were 0.32 V off, where 0.25 was allowed and predicting no change gives 0.44. That supports a large change's direction, and not its size. The other quantities are unchecked. No measured shift was compared for B. No measured shift was compared for Bi.", "limits": "There is no silicon channel, gate metal or fixed charge, and the layer was put at the interface by hand. The potentials have no explicit long-range electrostatics. PET-MAD's energies favour large dipoles more than r²SCAN's do, so it probably exaggerates differences between layers. The slab's free faces can set its gap. The melt's height is fixed by an assumed volume for each oxide, which the added thickness mostly repeats.", "note": "This is one small glass. Its step scatters from glass to glass by 0.6 to 1.2 V, depending on the layer, so only the mean of many is a prediction. A state's shares are as the DFT code divides it among the atoms, and another division would give other shares.", "zero_of_the_shifts": "The blank only adds HfO₂ to HfO₂, which should shift nothing, yet its vacuum step lies 0.26 ± 0.05 V from that of the stack with no layer, for an unknown cause. So the zero of these shifts is unsure by about that much, and those from the blank were mostly more negative than the measured ones.", "threshold_shift_of_all_cells_V": {"mean": -0.601, "standard_error": 0.066, "cells": 128, "mean_from_the_stack_with_no_layer": -0.336}, "r2SCAN": {"vacuum_step_hafnia_less_silica_eV": -1.407, "slab_gap_eV": 3.836, "highest_filled_state_shares": {"O": 0.75, "Si": 0.01, "Hf": 0.02, "B": 0.0, "Bi": 0.22}, "lowest_empty_state_shares": {"O": 0.4, "Si": 0.0, "Hf": 0.57, "B": 0.0, "Bi": 0.04}, "threshold_shift_V": 0.38, "largest_force_left_eV_per_angstrom": 0.106, "dopants": {"B": {"effective_coordination_number": 2.94, "oxygen_bond_angstrom": 1.372, "share_of_its_oxygens_on_Si": 0.09, "share_of_its_oxygens_on_Hf": 0.64}, "Bi": {"effective_coordination_number": 3.1, "oxygen_bond_angstrom": 2.141, "share_of_its_oxygens_on_Si": 0.27, "share_of_its_oxygens_on_Hf": 0.45}}, "Si_O_Si_bridges": 46, "oxygens_on_one_Si": 4, "O_O_bonds": 0}, "structure_from_the_learned_potentials": {"cell_angstrom": [10.5, 10.5, 29.0], "elements": "O Si O Si O O O O O O Si O Si O O O O Si O Si O O O Si O O Si O O O O Si Si Si O O Si O Si O O O O O O O Si Si Si O Si O Si Si O Si O O O O Si O Si Si O O O O O O Si O O Hf O O O O O O O Hf O O Hf O O Hf Hf Hf Hf O O O O O Hf O O O O O Hf O Hf Hf Hf O Hf O Hf Hf O O O Hf O Hf Hf O O O O Hf O O O O O O Hf O O Hf O O Hf O O Hf Hf O O O B Bi O O O O O O B O Bi Bi O O O Bi B O O B", "tags": "10001100010110110101101110011001111100011100111000100111100001000000010011211212221112221112221121211221212112211211211221221222211222112112221111111111111111111111", "positions_angstrom": [[1.297, 2.977, 10.357], [8.499, 0.38, 6.395], [6.005, 5.307, 7.987], [9.253, 5.872, 6.93], [6.836, 1.826, 12.047], [6.96, 3.507, 9.862], [2.183, 1.842, 8.176], [8.112, 10.235, 7.838], [0.698, 2.908, 6.255], [6.236, 8.898, 9.176], [9.8, 2.844, 7.102], [9.5, 5.458, 10.488], [0.986, 1.842, 9.261], [5.594, 0.103, 7.369], [2.7, 2.682, 12.632], [8.869, 0.166, 11.436], [1.512, 9.627, 7.844], [6.581, 8.192, 10.594], [10.091, 1.973, 8.439], [9.357, 6.918, 9.818], [4.617, 4.533, 9.92], [7.318, 10.379, 5.383], [6.79, 0.843, 9.802], [5.008, 5.398, 11.266], [6.577, 9.479, 11.661], [7.854, 5.862, 6.098], [1.434, 7.113, 6.081], [0.748, 9.476, 11.98], [2.609, 8.478, 9.865], [1.994, 0.681, 5.815], [9.397, 4.352, 7.469], [1.468, 8.305, 11.055], [10.487, 0.331, 11.495], [1.269, 2.915, 12.001], [9.292, 6.127, 13.096], [5.627, 6.9, 10.939], [5.011, 2.874, 6.18], [5.503, 6.865, 5.88], [4.252, 7.87, 5.888], [8.121, 7.681, 10.546], [2.224, 7.543, 12.256], [0.715, 0.471, 10.058], [9.069, 6.907, 8.194], [4.816, 9.271, 5.172], [0.234, 7.66, 10.234], [3.743, 5.503, 12.252], [7.103, 3.352, 11.493], [2.5, 8.381, 8.236], [2.096, 2.129, 6.571], [8.59, 2.023, 6.373], [3.077, 6.594, 13.259], [5.71, 4.23, 5.599], [5.738, 3.947, 8.864], [9.6, 4.954, 12.049], [8.547, 3.718, 12.071], [7.263, 0.435, 11.312], [0.538, 4.302, 12.422], [1.685, 7.072, 7.7], [0.053, 6.23, 5.962], [9.991, 10.393, 6.089], [1.025, 9.971, 6.314], [6.042, 4.432, 12.1], [6.66, 10.376, 8.55], [6.28, 5.552, 6.386], [3.852, 8.416, 7.354], [5.303, 1.534, 5.298], [3.381, 3.003, 6.146], [5.571, 2.79, 7.725], [1.128, 8.597, 5.486], [0.315, 1.621, 12.402], [5.718, 0.02, 5.746], [2.946, 6.941, 5.395], [2.673, 1.409, 15.409], [8.627, 8.388, 17.529], [6.38, 9.254, 22.008], [3.088, 5.762, 17.866], [10.09, 4.987, 18.157], [6.378, 4.007, 22.01], [6.326, 10.419, 18.046], [8.131, 3.681, 23.82], [8.13, 8.932, 23.821], [4.628, 5.121, 22.303], [6.706, 7.508, 13.942], [1.048, 10.438, 20.139], [9.762, 0.924, 19.641], [9.879, 9.255, 22.005], [1.137, 1.238, 23.768], [8.129, 10.37, 22.295], [4.408, 4.247, 18.138], [2.504, 1.442, 19.701], [10.185, 3.183, 17.482], [9.882, 1.28, 21.814], [4.631, 1.238, 23.767], [2.876, 4.008, 22.01], [8.702, 3.608, 16.23], [8.013, 0.141, 20.263], [4.63, 10.369, 22.296], [2.876, 0.282, 18.13], [1.127, 3.679, 23.828], [0.063, 7.658, 18.251], [4.615, 0.298, 20.072], [6.379, 6.531, 21.818], [2.879, 7.785, 23.4], [8.095, 5.281, 20.211], [2.879, 2.532, 23.395], [7.026, 3.062, 17.033], [9.88, 2.534, 23.396], [6.035, 2.937, 18.884], [1.168, 9.542, 17.809], [1.125, 8.932, 23.822], [1.129, 5.119, 22.303], [9.872, 6.265, 19.634], [4.363, 7.42, 13.918], [2.882, 1.285, 21.808], [4.93, 7.857, 19.583], [3.04, 6.662, 19.669], [4.625, 3.679, 23.824], [6.546, 6.565, 19.616], [4.418, 9.404, 18.317], [9.882, 4.004, 22.009], [8.122, 1.242, 23.765], [1.256, 5.736, 20.211], [1.135, 6.491, 23.772], [1.128, 10.371, 22.295], [8.26, 7.671, 19.43], [2.884, 6.535, 21.816], [2.878, 9.259, 22.013], [9.879, 6.53, 21.818], [8.131, 6.49, 23.774], [4.758, 0.713, 13.937], [6.4, 1.197, 19.688], [6.378, 1.281, 21.809], [4.63, 8.928, 23.821], [6.38, 7.782, 23.4], [6.636, 7.578, 17.524], [0.665, 2.348, 19.242], [9.88, 7.787, 23.397], [2.606, 8.393, 18.784], [4.694, 5.342, 20.056], [6.377, 2.533, 23.393], [8.131, 5.12, 22.3], [4.63, 6.488, 23.778], [3.276, 3.061, 19.103], [8.539, 2.148, 18.484], [5.581, 7.118, 14.542], [8.731, 7.935, 13.962], [1.465, 8.566, 16.122], [2.182, 6.041, 14.445], [1.365, 3.166, 16.348], [9.688, 10.012, 18.204], [6.304, 5.362, 17.794], [4.409, 9.249, 16.377], [1.598, 1.824, 16.172], [7.739, 9.661, 16.23], [3.373, 9.846, 14.672], [4.108, 2.651, 14.235], [9.25, 7.306, 15.914], [5.102, 3.491, 16.433], [5.586, 6.35, 15.704], [1.116, 6.456, 16.296], [6.951, 0.117, 16.74], [0.741, 0.939, 16.762], [6.79, 1.327, 16.193], [6.196, 6.453, 16.906]]}, "structure_after_r2SCAN": {"cell_angstrom": [10.5, 10.5, 29.0], "elements": "O Si O Si O O O O O O Si O Si O O O O Si O Si O O O Si O O Si O O O O Si Si Si O O Si O Si O O O O O O O Si Si Si O Si O Si Si O Si O O O O Si O Si Si O O O O O O Si O O Hf O O O O O O O Hf O O Hf O O Hf Hf Hf Hf O O O O O Hf O O O O O Hf O Hf Hf Hf O Hf O Hf Hf O O O Hf O Hf Hf O O O O Hf O O O O O O Hf O O Hf O O Hf O O Hf Hf O O O B Bi O O O O O O B O Bi Bi O O O Bi B O O B", "tags": "10001100010110110101101110011001111100011100111000100111100001000000010011211212221112221112221121211221212112211211211221221222211222112112221111111111111111111111", "positions_angstrom": [[1.236, 3.019, 10.326], [8.499, 0.38, 6.395], [6.005, 5.307, 7.987], [9.253, 5.872, 6.93], [6.842, 1.854, 12.034], [6.979, 3.52, 9.838], [2.183, 1.842, 8.176], [8.112, 10.235, 7.838], [0.698, 2.908, 6.255], [6.242, 8.898, 9.161], [9.8, 2.844, 7.102], [9.636, 5.512, 10.486], [0.983, 1.852, 9.255], [5.594, 0.103, 7.369], [2.764, 2.716, 12.474], [8.886, 0.196, 11.438], [1.512, 9.627, 7.844], [6.546, 8.183, 10.581], [10.091, 1.973, 8.439], [9.337, 6.942, 9.807], [4.594, 4.492, 9.888], [7.318, 10.379, 5.383], [6.794, 0.857, 9.791], [4.994, 5.396, 11.202], [6.605, 9.487, 11.628], [7.854, 5.862, 6.098], [1.434, 7.113, 6.081], [0.783, 9.494, 11.984], [2.591, 8.466, 9.871], [1.994, 0.681, 5.815], [9.397, 4.352, 7.469], [1.393, 8.306, 11.004], [10.506, 0.347, 11.499], [1.286, 2.934, 11.965], [9.337, 6.141, 13.097], [5.548, 6.906, 10.839], [5.011, 2.874, 6.18], [5.503, 6.865, 5.88], [4.252, 7.87, 5.888], [8.057, 7.589, 10.564], [1.959, 7.339, 12.152], [0.732, 0.487, 10.062], [9.069, 6.907, 8.194], [4.816, 9.271, 5.172], [0.122, 7.852, 10.133], [3.701, 5.453, 12.14], [7.125, 3.384, 11.467], [2.5, 8.381, 8.236], [2.096, 2.129, 6.571], [8.59, 2.023, 6.373], [2.971, 6.512, 13.11], [5.71, 4.23, 5.599], [5.738, 3.947, 8.864], [9.649, 4.977, 12.039], [8.576, 3.756, 12.011], [7.275, 0.453, 11.296], [0.566, 4.303, 12.448], [1.685, 7.072, 7.7], [0.053, 6.23, 5.962], [9.991, 10.393, 6.089], [1.025, 9.971, 6.314], [6.059, 4.474, 12.045], [6.66, 10.376, 8.55], [6.28, 5.552, 6.386], [3.852, 8.416, 7.354], [5.303, 1.534, 5.298], [3.381, 3.003, 6.146], [5.571, 2.79, 7.725], [1.128, 8.597, 5.486], [0.365, 1.628, 12.405], [5.718, 0.02, 5.746], [2.946, 6.941, 5.395], [2.58, 1.369, 15.102], [8.186, 8.411, 17.273], [5.969, 9.235, 21.658], [2.673, 5.704, 17.5], [9.758, 4.863, 17.847], [5.966, 3.988, 21.66], [5.877, 10.468, 17.673], [7.719, 3.662, 23.471], [7.718, 8.913, 23.471], [4.216, 5.102, 21.953], [6.534, 7.407, 13.521], [0.647, 10.4, 19.812], [9.382, 0.889, 19.272], [9.467, 9.236, 21.655], [0.725, 1.22, 23.418], [7.717, 10.351, 21.945], [4.054, 4.197, 17.801], [2.143, 1.338, 19.332], [9.866, 3.116, 17.058], [9.47, 1.261, 21.464], [4.219, 1.22, 23.418], [2.465, 3.989, 21.66], [8.38, 3.583, 15.824], [7.602, 0.147, 19.892], [4.219, 10.35, 21.946], [2.509, 0.165, 17.794], [0.716, 3.66, 23.478], [-0.365, 7.624, 17.964], [4.215, 0.255, 19.74], [5.968, 6.512, 21.468], [2.467, 7.766, 23.05], [7.681, 5.241, 19.862], [2.467, 2.513, 23.045], [6.728, 3.083, 16.703], [9.468, 2.515, 23.046], [5.709, 2.945, 18.548], [0.798, 9.44, 17.391], [0.713, 8.913, 23.472], [0.718, 5.1, 21.953], [9.475, 6.205, 19.269], [4.19, 7.52, 13.612], [2.47, 1.266, 21.458], [4.481, 7.806, 19.343], [2.635, 6.614, 19.342], [4.213, 3.66, 23.474], [6.14, 6.552, 19.312], [4.052, 9.306, 17.978], [9.471, 3.985, 21.659], [7.71, 1.223, 23.415], [0.849, 5.693, 19.871], [0.724, 6.472, 23.422], [0.716, 10.352, 21.945], [7.842, 7.644, 19.146], [2.472, 6.516, 21.466], [2.466, 9.24, 21.663], [9.467, 6.512, 21.468], [7.719, 6.472, 23.424], [4.529, 0.338, 13.559], [5.974, 1.187, 19.344], [5.966, 1.262, 21.459], [4.219, 8.909, 23.471], [5.968, 7.764, 23.05], [6.124, 7.651, 17.309], [0.325, 2.229, 18.777], [9.468, 7.768, 23.047], [2.212, 8.298, 18.405], [4.276, 5.284, 19.697], [5.966, 2.514, 23.043], [7.72, 5.102, 21.951], [4.218, 6.469, 23.428], [2.952, 2.938, 18.701], [8.205, 2.125, 18.061], [5.412, 7.153, 14.192], [8.521, 7.938, 13.795], [1.083, 8.355, 15.772], [2.258, 5.902, 14.383], [1.062, 3.035, 15.96], [9.345, 10.021, 17.811], [5.962, 5.388, 17.47], [3.997, 9.111, 16.064], [1.397, 1.71, 15.748], [7.322, 9.677, 15.919], [2.974, 9.74, 14.358], [4.24, 2.354, 13.936], [8.676, 7.251, 15.747], [4.787, 3.517, 16.104], [5.397, 6.406, 15.358], [0.937, 6.243, 16.007], [6.531, 0.149, 16.383], [0.547, 0.734, 16.206], [6.383, 1.365, 15.817], [5.844, 6.504, 16.616]]}, "run_times": ["melt and quench of 2 cells with the learned potential PET-MAD, 64 runs (164 atoms): 2,165 to 8,249 s each on 4 vCPUs (AMD EPYC, Intel Xeon).", "r²SCAN relaxation, 128 runs (164 atoms): 113 to 926 s each on 16 vCPUs (AMD EPYC, Intel Xeon).", "HSE06 single point, 4 runs (164 atoms): 850 to 1,168 s each on 16 vCPUs (Intel Xeon)."]}